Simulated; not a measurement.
{"material": "amorphous SiO₂/largely crystalline HfO₂ with an oxide layer of 75% V and 25% W", "family": "dipole layers between amorphous silica and largely crystalline hafnia", "design": {"dopant": "W", "codopant": "V", "share": 75}, "added_cations_1e14_per_cm2": {"V": 5.44, "W": 1.81}, "method": "Learned potentials made this structure. NEP89 quenched the two films, and PET-MAD relaxed them, and then, with every mass set to 25 u, melted the middle of the stack at 5000 K, held it at 3200 K for 4.5 ps, cooled it to 1400 K in 9 ps and then to 100 K, and relaxed it. r²SCAN at 500 eV (PAW, Γ point, dipole correction) then relaxed it for up to 12 steps, towards 0.12 eV/Å. Atoms tagged 0 stayed where the potentials put them, and those tagged 2 moved as one body. The undoped stacks' and crystalline oxides' values were calculated beforehand in the DFT code, with the same PAW files. A threshold shift is the vacuum step of a blank, which is the same stack with a layer of HfO₂, less this stack's.", "check_against_measurements": "This method missed its check: for six elements, differences between mean shifts were 0.32 V off, where 0.25 was allowed and predicting no change gives 0.44. That supports a large change's direction, and not its size. The other quantities are unchecked. No measured shift was compared for V. No measured shift was compared for W.", "limits": "There is no silicon channel, gate metal or fixed charge, and the layer was put at the interface by hand. The potentials have no explicit long-range electrostatics. PET-MAD's energies favour large dipoles more than r²SCAN's do, so it probably exaggerates differences between layers. The slab's free faces can set its gap. The melt's height is fixed by an assumed volume for each oxide, which the added thickness mostly repeats.", "note": "This is one small glass. Its step scatters from glass to glass by 0.6 to 1.2 V, depending on the layer, so only the mean of many is a prediction. A state's shares are as the DFT code divides it among the atoms, and another division would give other shares.", "zero_of_the_shifts": "The blank only adds HfO₂ to HfO₂, which should shift nothing, yet its vacuum step lies 0.26 ± 0.05 V from that of the stack with no layer, for an unknown cause. So the zero of these shifts is unsure by about that much, and those from the blank were mostly more negative than the measured ones. This layer's mean shift is negative from the blank and positive from the stack with no layer, so the calculation doesn't show which way it moves a threshold.", "threshold_shift_of_all_cells_V": {"mean": -0.19, "standard_error": 0.072, "cells": 119, "mean_from_the_stack_with_no_layer": 0.081}, "r2SCAN": {"vacuum_step_hafnia_less_silica_eV": -0.843, "slab_gap_eV": 1.576, "highest_filled_state_shares": {"O": 0.93, "Si": 0.0, "Hf": 0.06, "V": 0.0, "W": 0.0}, "lowest_empty_state_shares": {"O": 0.25, "Si": 0.0, "Hf": 0.02, "V": 0.65, "W": 0.07}, "threshold_shift_V": -0.745, "largest_force_left_eV_per_angstrom": 0.111, "dopants": {"V": {"effective_coordination_number": 3.91, "oxygen_bond_angstrom": 1.728, "share_of_its_oxygens_on_Si": 0.22, "share_of_its_oxygens_on_Hf": 0.3}, "W": {"effective_coordination_number": 4.77, "oxygen_bond_angstrom": 1.85, "share_of_its_oxygens_on_Si": 0.09, "share_of_its_oxygens_on_Hf": 0.36}}, "Si_O_Si_bridges": 45, "oxygens_on_one_Si": 6, "O_O_bonds": 0}, "structure_from_the_learned_potentials": {"cell_angstrom": [10.5, 10.5, 30.0], "elements": "O Si O O Si O O O O O O O Si Si O O Si Si O O Si O O O O O O Si Si O Si Si O Si Si Si O Si O O O Si Si O O O O O Si Si O O Si Si O O O O O O Si O O O O Si O O O O Si O O O O Hf O O Hf O O O O O O O Hf O O O O O O Hf O O O O Hf O O O Hf Hf O O Hf Hf O O O O O O O O Hf O Hf O Hf Hf O Hf O Hf O Hf O Hf Hf O Hf O O Hf O Hf Hf O O Hf O Hf O V O O V O O O O O O O O V O O V O V O W W V O O O O O O", "tags": "11101010001001110000010010011111101100010101111100010010000101001011001012222211221111222121212211221211112221111112122212222121211121212221121111111111111111111111111111111", "positions_angstrom": [[2.937, 5.14, 10.791], [4.422, 8.745, 11.479], [10.497, 1.79, 10.469], [10.174, 3.996, 5.193], [7.166, 2.39, 12.998], [6.128, 1.006, 5.671], [5.578, 1.514, 10.152], [4.032, 7.667, 8.294], [0.287, 7.834, 7.509], [8.171, 8.088, 7.859], [6.343, 1.091, 13.507], [9.475, 1.37, 5.584], [5.433, 10.312, 6.565], [3.322, 4.168, 9.496], [9.791, 8.411, 9.839], [10.438, 8.082, 17.418], [9.619, 8.668, 8.259], [2.504, 10.096, 6.827], [2.319, 4.42, 5.572], [2.261, 8.677, 6.025], [0.765, 8.012, 5.965], [6.904, 6.707, 9.947], [1.303, 0.606, 6.454], [10.314, 9.224, 5.354], [7.783, 8.289, 11.712], [5.412, 8.695, 6.248], [7.575, 3.194, 5.495], [2.775, 4.209, 12.175], [5.19, 0.056, 13.982], [3.774, 2.894, 11.943], [6.795, 7.019, 11.524], [9.047, 1.236, 10.884], [10.289, 4.244, 9.789], [4.936, 7.294, 6.99], [5.122, 2.828, 10.996], [0.797, 3.182, 10.5], [6.409, 2.52, 7.797], [6.594, 1.3, 8.859], [6.242, 6.45, 7.437], [2.155, 3.016, 9.609], [8.523, 5.543, 8.417], [9.287, 8.73, 11.342], [10.264, 0.127, 6.238], [8.052, 1.187, 9.583], [1.245, 3.642, 12.005], [4.587, 9.753, 12.71], [4.883, 3.905, 9.835], [2.816, 6.716, 16.124], [9.132, 2.937, 5.902], [0.816, 5.0, 5.825], [6.099, 10.469, 8.048], [2.934, 8.378, 10.79], [6.217, 2.586, 6.172], [9.75, 4.507, 8.291], [0.712, 7.16, 14.751], [9.269, 3.171, 7.506], [0.504, 5.069, 7.423], [4.152, 6.164, 6.114], [0.719, 6.55, 5.261], [4.886, 9.412, 10.047], [3.755, 4.588, 6.344], [7.207, 5.896, 12.625], [2.544, 9.824, 8.419], [3.454, 4.271, 7.908], [1.808, 9.472, 13.865], [7.463, 6.754, 8.43], [6.288, 3.278, 11.985], [8.486, 2.057, 12.148], [3.888, 0.28, 6.424], [4.923, 3.544, 5.846], [3.522, 8.844, 9.298], [9.679, 10.195, 7.701], [4.825, 0.333, 17.281], [2.751, 2.454, 22.787], [0.025, 2.445, 22.982], [4.155, 7.695, 23.277], [2.783, 0.697, 24.738], [8.035, 0.697, 24.738], [10.377, 4.075, 19.396], [6.498, 5.867, 18.405], [0.019, 5.942, 22.986], [8.029, 4.196, 24.753], [1.413, 4.328, 20.637], [9.364, 5.901, 19.243], [6.646, 0.72, 20.909], [1.49, 6.575, 18.869], [9.402, 4.192, 23.277], [2.779, 4.194, 24.747], [0.344, 0.69, 24.797], [9.336, 10.301, 11.525], [2.742, 5.94, 22.79], [3.422, 8.745, 18.862], [7.992, 5.94, 22.792], [7.918, 5.942, 20.725], [8.002, 2.456, 22.791], [0.026, 9.44, 22.978], [5.165, 5.796, 15.482], [3.95, 7.764, 21.124], [1.493, 2.445, 24.369], [8.032, 7.693, 24.742], [1.356, 7.701, 21.069], [5.59, 7.7, 24.807], [5.122, 7.678, 19.34], [5.19, 4.176, 19.451], [7.635, 5.766, 15.651], [9.157, 4.189, 21.136], [4.155, 4.196, 23.277], [6.744, 2.448, 24.374], [5.271, 9.444, 22.985], [6.389, 2.717, 19.035], [9.138, 0.58, 21.094], [10.194, 0.41, 17.335], [9.113, 7.711, 21.163], [3.948, 4.079, 21.131], [6.611, 4.412, 20.872], [0.34, 7.693, 24.802], [2.087, 8.006, 17.511], [5.595, 0.696, 24.799], [9.407, 7.691, 23.274], [5.588, 4.196, 24.806], [7.571, 9.553, 20.64], [4.161, 0.698, 23.273], [2.78, 7.693, 24.744], [6.739, 5.945, 24.377], [5.276, 2.449, 22.984], [10.415, 0.685, 19.523], [5.268, 5.948, 22.991], [2.557, 9.49, 20.695], [2.749, 9.443, 22.789], [2.556, 6.049, 20.647], [10.396, 7.731, 19.592], [1.239, 2.26, 19.076], [1.492, 9.44, 24.369], [9.193, 2.424, 19.248], [8.001, 9.443, 22.79], [2.626, 2.341, 20.683], [0.338, 4.192, 24.803], [9.412, 0.692, 23.272], [6.742, 9.445, 24.371], [3.79, 0.689, 21.049], [1.087, 9.447, 19.215], [1.488, 5.94, 24.373], [6.64, 7.574, 20.695], [7.611, 2.429, 20.594], [3.541, 3.009, 18.849], [0.339, 8.494, 14.022], [1.313, 0.708, 20.997], [3.366, 4.09, 16.412], [5.888, 9.707, 17.059], [5.722, 9.615, 15.172], [5.265, 7.419, 11.86], [7.602, 10.377, 16.878], [0.932, 4.123, 17.514], [5.273, 7.834, 17.133], [8.998, 9.415, 19.072], [3.087, 4.944, 13.602], [9.602, 9.261, 15.152], [2.29, 3.115, 17.533], [1.974, 9.668, 16.39], [0.82, 1.322, 14.472], [7.96, 5.099, 14.035], [2.267, 1.728, 16.581], [6.669, 6.652, 16.845], [7.519, 3.382, 14.22], [9.221, 9.505, 16.954], [2.145, 0.441, 15.083], [3.578, 5.417, 15.322], [4.044, 5.926, 19.216], [10.261, 8.03, 12.431], [9.506, 5.151, 13.809], [6.259, 9.351, 18.898], [7.814, 7.827, 17.073], [3.826, 0.895, 14.451]]}, "structure_after_r2SCAN": {"cell_angstrom": [10.5, 10.5, 30.0], "elements": "O Si O O Si O O O O O O O Si Si O O Si Si O O Si O O O O O O Si Si O Si Si O Si Si Si O Si O O O Si Si O O O O O Si Si O O Si Si O O O O O O Si O O O O Si O O O O Si O O O O Hf O O Hf O O O O O O O Hf O O O O O O Hf O O O O Hf O O O Hf Hf O O Hf Hf O O O O O O O O Hf O Hf O Hf Hf O Hf O Hf O Hf O Hf Hf O Hf O O Hf O Hf Hf O O Hf O Hf O V O O V O O O O O O O O V O O V O V O W W V O O O O O O", "tags": "11101010001001110000010010011111101100010101111100010010000101001011001012222211221111222121212211221211112221111112122212222121211121212221121111111111111111111111111111111", "positions_angstrom": [[2.935, 5.188, 10.715], [4.436, 8.763, 11.424], [10.538, 1.77, 10.421], [10.174, 3.996, 5.193], [7.227, 2.475, 12.925], [6.128, 1.006, 5.671], [5.597, 1.546, 10.159], [4.032, 7.667, 8.294], [0.287, 7.834, 7.509], [8.171, 8.088, 7.859], [6.386, 1.172, 13.39], [9.475, 1.37, 5.584], [5.433, 10.312, 6.565], [3.335, 4.173, 9.476], [9.79, 8.427, 9.834], [10.307, 8.294, 17.067], [9.619, 8.668, 8.259], [2.504, 10.096, 6.827], [2.319, 4.42, 5.572], [2.261, 8.677, 6.025], [0.765, 8.012, 5.965], [6.901, 6.722, 9.946], [1.303, 0.606, 6.454], [10.314, 9.224, 5.354], [7.752, 8.365, 11.672], [5.412, 8.695, 6.248], [7.575, 3.194, 5.495], [2.783, 4.276, 12.102], [5.184, 0.178, 13.806], [3.806, 2.975, 11.911], [6.805, 7.059, 11.517], [9.081, 1.24, 10.84], [10.292, 4.231, 9.782], [4.936, 7.294, 6.99], [5.157, 2.884, 10.974], [0.817, 3.174, 10.474], [6.409, 2.52, 7.797], [6.594, 1.3, 8.859], [6.242, 6.45, 7.437], [2.184, 3.008, 9.601], [8.523, 5.543, 8.417], [9.268, 8.755, 11.319], [10.264, 0.127, 6.238], [8.063, 1.155, 9.561], [1.268, 3.676, 11.961], [4.574, 9.862, 12.562], [4.907, 3.946, 9.806], [2.942, 6.872, 15.876], [9.132, 2.937, 5.902], [0.816, 5.0, 5.825], [6.099, 10.469, 8.048], [2.947, 8.377, 10.77], [6.217, 2.586, 6.172], [9.75, 4.507, 8.291], [0.849, 7.54, 14.779], [9.269, 3.171, 7.506], [0.504, 5.069, 7.423], [4.152, 6.164, 6.114], [0.719, 6.55, 5.261], [4.901, 9.4, 9.988], [3.755, 4.588, 6.344], [7.285, 5.949, 12.593], [2.544, 9.824, 8.419], [3.454, 4.271, 7.908], [1.696, 9.78, 13.486], [7.463, 6.754, 8.43], [6.332, 3.373, 11.935], [8.529, 2.125, 12.058], [3.888, 0.28, 6.424], [4.923, 3.544, 5.846], [3.516, 8.84, 9.28], [9.679, 10.195, 7.701], [4.789, 0.56, 16.951], [2.641, 2.627, 22.41], [-0.084, 2.618, 22.604], [4.045, 7.868, 22.9], [2.674, 0.87, 24.361], [7.925, 0.87, 24.361], [10.261, 4.274, 19.008], [6.471, 6.08, 18.174], [-0.091, 6.115, 22.609], [7.919, 4.369, 24.375], [1.298, 4.522, 20.236], [9.263, 6.085, 18.865], [6.547, 0.904, 20.549], [1.396, 6.772, 18.476], [9.292, 4.365, 22.9], [2.669, 4.367, 24.37], [0.235, 0.864, 24.419], [9.366, 10.323, 11.537], [2.633, 6.113, 22.413], [3.32, 8.911, 18.457], [7.883, 6.113, 22.414], [7.791, 6.121, 20.345], [7.892, 2.629, 22.414], [-0.084, 9.613, 22.601], [5.309, 5.916, 15.298], [3.826, 7.95, 20.744], [1.383, 2.618, 23.992], [7.922, 7.866, 24.365], [1.24, 7.87, 20.689], [5.481, 7.873, 24.43], [5.015, 7.842, 19.006], [5.106, 4.348, 19.106], [7.76, 5.845, 15.564], [9.048, 4.373, 20.745], [4.045, 4.369, 22.899], [6.634, 2.621, 23.997], [5.162, 9.618, 22.608], [6.321, 2.909, 18.662], [9.034, 0.753, 20.721], [10.102, 0.622, 16.974], [8.999, 7.884, 20.778], [3.836, 4.253, 20.767], [6.497, 4.574, 20.542], [0.231, 7.866, 24.425], [1.966, 8.192, 17.11], [5.485, 0.869, 24.422], [9.297, 7.864, 22.897], [5.478, 4.369, 24.428], [7.468, 9.736, 20.303], [4.051, 0.871, 22.896], [2.67, 7.866, 24.367], [6.629, 6.118, 24.0], [5.166, 2.622, 22.607], [10.314, 0.862, 19.159], [5.159, 6.121, 22.614], [2.451, 9.659, 20.31], [2.64, 9.616, 22.412], [2.445, 6.221, 20.271], [10.288, 7.91, 19.221], [1.162, 2.439, 18.704], [1.382, 9.614, 23.992], [9.118, 2.604, 18.876], [7.892, 9.616, 22.412], [2.541, 2.5, 20.327], [0.228, 4.365, 24.426], [9.302, 0.865, 22.894], [6.632, 9.618, 23.994], [3.687, 0.853, 20.664], [0.986, 9.624, 18.839], [1.378, 6.113, 23.996], [6.521, 7.754, 20.374], [7.522, 2.609, 20.223], [3.473, 3.154, 18.532], [0.346, 8.712, 13.842], [1.206, 0.883, 20.623], [3.402, 4.251, 16.2], [5.831, 9.9, 16.795], [5.659, 9.666, 14.948], [5.276, 7.457, 11.873], [7.506, 10.621, 16.556], [0.869, 4.302, 17.151], [5.231, 7.971, 16.845], [8.896, 9.618, 18.71], [3.118, 5.085, 13.472], [9.531, 9.495, 14.805], [2.194, 3.263, 17.251], [1.881, 9.891, 16.014], [0.886, 1.685, 14.117], [8.088, 5.158, 13.982], [2.23, 1.897, 16.288], [6.629, 6.815, 16.582], [7.637, 3.442, 14.143], [9.115, 9.718, 16.621], [2.117, 0.692, 14.745], [3.683, 5.553, 15.143], [3.959, 6.093, 18.867], [10.234, 7.988, 12.377], [9.64, 5.236, 13.763], [6.162, 9.528, 18.586], [7.734, 8.065, 16.71], [3.844, 1.074, 14.206]]}, "run_times": ["melt and quench of 2 cells with the learned potential PET-MAD, 64 runs (173 atoms): 3,516 to 6,441 s each on 4 vCPUs (AMD EPYC).", "r²SCAN relaxation, 128 runs (173 atoms): 107 to 1,546 s each on 16 vCPUs (AMD EPYC, Intel Xeon).", "HSE06 single point, 4 runs (173 atoms): 647 to 3,188 s each on 16 vCPUs (AMD EPYC, Intel Xeon)."]}